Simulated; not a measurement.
{"formula": "Ba2PtZn3", "space_group": "Fmmm", "property": "surface energy and work function", "of": {"face": "(0 0 1)", "terminations": ["2 Zn, with Pt at 1.22 Å beneath it as cut", "2 Ba, with 2 Zn at 1.32 Å beneath it as cut"]}, "method": {"name": "r²SCAN on a slab", "program": "dft", "known_error": "In our r²SCAN tests, work functions were 0.2 eV too low on average and up to 0.7 (37 faces of 16 crystals), and five elements' mean surface energies within 21% of measurement; compounds' are untested."}, "notes": ["The surface stress is rough: in our test on one face of a metal, it went from 0.8 to 1.9 N/m with the mesh and the thickness.", "The cut breaks 23.9 Ba–Zn (3.44 to 3.55 Å), 4.8 Ba–Pt (3.38 Å) and 4.8 Zn–Zn (2.65 Å) bonds per nm², for the two new faces together.", "The slab's two sides differ, so its energy and stress are their means, and any pair of numbers is in the order of the terminations.", "The slab is bare and stoichiometric. A learned potential (PET-OMat) chose its cut and starting positions, from which r²SCAN relaxed it, with its middle held. A reconstruction may have been missed, and no other thickness was tried.", "The values leave out spin–orbit coupling."], "structure": {"cell": {"a": 9.132, "b": 9.164, "c": 15.494}, "sites": [["Ba", "8f", 0.25, 0.25, 0.25], ["Ba", "8g", 0.2433, 0, 0], ["Pt", "8i", 0, 0, 0.1641], ["Zn", "8i", 0, 0, 0.3292], ["Zn", "16m", 0, 0.2469, 0.0854]], "relaxed_in": "r²SCAN", "starting_structure": "a calculated one from the Alexandria database", "slab": {"atoms": 24, "thickness_A": 15.5, "surface_cell": {"a": 6.47, "b": 6.47, "gamma": 90.2}}}, "values": {"mean_surface_energy_J_per_m2": 0.74, "work_function_eV": [3.78, 2.19], "mean_tensile_surface_stress_averaged_over_directions_N_per_m": 0.5, "outer_atoms_move_out_from_slab_middle_A": [{"Zn": -0.08}, {"Ba": -0.14}]}, "ground_state": {"method": "r²SCAN", "program": "dft", "energy_above_hull_meV_per_atom": 46, "magnetic_order": "none"}, "notes_on_the_results": {"notes": ["Another cut of this face gives 0.76 J/m²."]}, "run_times": {"this_property": ["The learned potential PET-OMat, first guess at the structure, which DFT may not use (12 atoms): 7 s on 4 vCPUs (AMD EPYC).", "The learned potential PET-OMat, screening and relaxations of candidate slabs, 3 runs (at most 112 atoms): from 35 s (1 face) to 5.8 min (13 faces) on 16 vCPUs, summing to 7.4 min.", "r²SCAN relaxation in a fixed cell, 5 runs (cell with vacuum): from 29 s (36 atoms, 25 k-points, 4 steps) to 1.8 min (48 atoms, 16 k-points, 5 steps) on 16 vCPUs, summing to 5.7 min.", "r²SCAN single point, 9 runs: from 25 s (12 atoms, 693 k-points) to 1.9 min (48 atoms, 36 k-points, cell with vacuum) on 16 vCPUs, summing to 9.8 min.", "Together these used 6.1 vCPU-hours.", "These runs were for 5 cuts of its faces together."]}}